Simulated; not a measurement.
{"formula": "La2Tc2O7", "space_group": "Fd-3m", "property": "magnetic ground state among collinear orders", "method": {"name": "r²SCAN", "program": "dft", "known_error": "On insulators without a U in our tests, it told rightly whether a magnet has a net moment or is an antiferromagnet in 124 of 135, missed measured ordered moments by 0.4 μB on average, and gave an order to 9 of 22 that really have none. Its competing phases and elements may have used any of our builds. Put on one zero, their energies agreed within 0.13 meV per atom in nine of ten, but about one magnetic run in fifty ended in another state."}, "notes": ["The moments are spins alone, and a site's is that within a sphere whose radius is about 0.4 of its atom's shortest bond. That holds only a third to three quarters of a 4d or 5d ion's spin.", "A label such as O2 counts that element's sites, in the structure's order."], "caution": "Some of these results are doubtful; see the notes after them.", "structure": {"origin_choice": 2, "cell": {"a": 10.553}, "sites": [["La", "16c", 0, 0, 0], ["Tc", "16d", 0.5, 0.5, 0.5], ["O", "8a", 0.125, 0.125, 0.125], ["O", "48f", 0.4229, 0.125, 0.125]], "relaxed_in": "r²SCAN", "starting_structure": "a calculated one from the Alexandria database"}, "values": {"magnetic_order": "antiferromagnetic", "kind_of_order_is_decided_in_this_method": true, "net_moment_μB_per_formula_unit": 0.0, "site_moments_μB": {"Tc": [1.7, -1.7], "O2": [0.09, -0.09, 0.0]}, "list_of_orders": [{"order": "the ground state's order (spins opposed in 2/3 of the Tc–Tc pairs at 3.74 Å and 1/3 at 6.47 Å)", "energy_meV_per_magnetic_atom": -62}, {"order": "spins opposed in 2/3 of the Tc–Tc pairs at 3.74 Å and 2/3 at 6.47 Å", "energy_meV_per_magnetic_atom": -56}, {"order": "spins opposed in half of the Tc–Tc pairs at 3.74 Å and half at 6.47 Å", "energy_meV_per_magnetic_atom": -43}, {"order": "spins opposed in 1/3 of the Tc–Tc pairs at 3.74 Å and 2/3 at 6.47 Å", "energy_meV_per_magnetic_atom": -37}, {"order": "parallel spins", "energy_meV_per_magnetic_atom": 0}]}, "ground_state": {"method": "r²SCAN", "program": "dft", "energy_above_hull_meV_per_atom": 0}, "notes_on_the_results": {"notes": ["By their coarse meshes of k-points, the list's energies can be several meV off.", "Spins are opposed in 2/3 of the Tc–Tc pairs at 3.73 Å.", "This is the lowest state found from six collinear starts. The list's distances and energies, per Tc, are from rougher runs with fewer k-points, on the structure relaxed from parallel spins. With the two compared states relaxed and with the full k-points, this state lies 71 meV per Tc below parallel spins. The list leaves out the state without moments, which lies at +1037.", "In its magnetic order, a distortion shifts atoms by up to 0.03 Å, which is averaged out in the structure that is given.", "Without a U, the gap in r²SCAN of a compound with moments on an open d shell can be several times too narrow."]}}